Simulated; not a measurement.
{"formula": "Hf5Mn4Rh", "space_group": "P4/mmm", "property": "Bader charges", "method": {"name": "r²SCAN, with Bader's analysis of the density", "program": "our DFT code", "known_error": "In our tests on over 100 crystals, our DFT code's and VASP's mean charges of an element differed by 0.01 e in the median, and by about 0.3 e at most, in perchlorates, where our DFT code's match a calculation with all the electrons."}, "notes": ["Sites are numbered by element in the order of the structure's list, and are given only where an element's atoms differ by 0.05 e or more.", "A Bader charge is not an oxidation state: in a salt it's usually smaller, and in an alloy it also counts how the atoms share the space.", "Our own script averages the atoms' charges, and gives any maximum of the density on a bond between two like atoms of a non-metal or metalloid to those atoms.", "Electrons between the atoms, as in an electride, count as an atom's unless the density has a maximum there.", "The values leave out spin–orbit coupling.", "The remaining notes are on the crystal's structure and ground state.", "r²SCAN can give a metal moments that are too large, or that the real one lacks, and can choose the wrong order.", "r²SCAN's large moments on Mn made several metals' volumes over 5% too large in our tests."], "structure": {"cell": {"a": 3.192, "c": 16.241}, "sites": [["Hf", "1a", 0, 0, 0], ["Hf", "2g", 0, 0, 0.2099], ["Hf", "2g", 0, 0, 0.3969], ["Mn", "2h", 0.5, 0.5, 0.1027], ["Mn", "2h", 0.5, 0.5, 0.3035], ["Rh", "1d", 0.5, 0.5, 0.5]], "relaxed_in": "r²SCAN", "starting_structure": "a calculated one from the Alexandria database"}, "values": {"mean_charges_e": {"Hf": 1.14, "Mn": -1.04, "Rh": -1.57}, "charges_of_unlike_sites_e": {"Hf1": 0.88, "Hf2": 1.08, "Hf3": 1.34, "Mn1": -0.88, "Mn2": -1.19}, "mean_basin_volumes_Å3": {"Hf": 14.8, "Mn": 17.6, "Rh": 20.9}}, "ground_state": {"method": "r²SCAN", "program": "our DFT code", "energy_above_hull_meV_per_atom": 88, "magnetic_order": "antiferromagnetic"}, "run_times": {"this_property": ["Our DFT code, r²SCAN single point with Bader charges (10 atoms, 512 k-points, spin-polarised): 7.2 min on 4 vCPUs (Intel Xeon)."]}}